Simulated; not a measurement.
{"formula": "BaCaVF6", "space_group": "P-31c", "property": "orbital make-up of the electronic states", "method": {"name": "r²SCAN+U (U = 1 eV on V), with Löwdin's projections of the states", "program": "our DFT code", "known_error": "In our tests on eleven compounds of Cr to Ni, VASP's U, which acts on other orbitals than our DFT code's, gave the d states 1 to 9 points more of the valence edge, in one made the lowest empty state another band's, and moved the d states' centre up by up to 0.4 eV and the anion's p down by up to 0.6 in the five where those were compared, while another choice of orbitals often changes a share by 10 to 60% of itself."}, "notes": ["Our DFT code projects the states on free atoms' orbitals, made orthogonal by Löwdin's method, and our own script averages over energy, so counts and shares are approximate.", "A shell's centre is the mean energy of the middle 80% of its filled states, over all its element's atoms, and its marks are the means around their 10% and 90% points. Its count includes its share of the bonds, so a formally empty shell has one too.", "What a shell has below the lowest energy that is counted, as in the 2s bands of N, O and F, is left out, so its count can be short.", "Energies are from the valence-band top, and states are counted down to −12 eV, or −17 for Ba 5p. A shell may have gaps between its marks, so its centre is a mean and needn't be a level. Weight in a distant band can pull a mark far out, and the centre too.", "The U lowers the filled states of the shell that it acts on and raises the empty ones, so these figures depend on its size.", "The shares of the highest filled and the lowest empty state are means over any states that are degenerate with them. Those within 0.3 eV can differ, since a flatter band nearby can outweigh that state.", "The empty d shells of Ba and Ca are projected on for the shares, and not for the counts.", "The d shells of Ba and Ca are wide enough to take in part of the neighbours' states, so their weight in the filled states can be too high.", "These states are calculated without spin–orbit coupling, which would split Ba 5p.", "The remaining notes are on the crystal's structure and ground state.", "In our tests on five chlorides and bromides, the gap in r²SCAN with a U was up to 1.5 eV too narrow. We have tested no fluoride, whose gap may be several eV too narrow.", "r²SCAN+U can choose the wrong magnetic order, or give one to a crystal that really has none."], "caution": "Some of these results are doubtful; see the notes after them.", "structure": {"cell": {"a": 5.714, "c": 11.057}, "sites": [["Ba", "2b", 0, 0, 0], ["Ca", "2c", "1/3", "2/3", 0.25], ["V", "2d", "2/3", "1/3", 0.25], ["F", "12i", 0.0205, 0.3722, 0.6445]], "relaxed_in": "r²SCAN+U (U = 1 eV on V)", "starting_structure": "a calculated one from the Alexandria database"}, "values": {"filled_shells": {"Ba 5p": {"electrons_per_atom": 5.9, "centre_eV": -13.25, "lower_mark_eV": -13.3, "upper_mark_eV": -12.1}, "V 3d": {"electrons_per_atom": 3.4, "centre_eV": -0.76, "lower_mark_eV": -6.4, "upper_mark_eV": 0.0}, "F 2p": {"electrons_per_atom": 5.7, "centre_eV": -6.0, "lower_mark_eV": -6.7, "upper_mark_eV": -5.4}}, "shares_within_0.3_eV_of_the_valence_band_top_percent": {"V 3d": 92, "F 2p": 8}, "shares_within_0.3_eV_of_the_conduction_band_bottom_percent": {"Ca 3d": 1, "F 2p": 1, "the rest": 97}, "shares_of_the_highest_filled_state_percent": {"V 3d": 91, "F 2p": 8, "the rest": 1}, "shares_of_the_lowest_empty_state_percent": {"Ca 3d": 1, "the rest": 99}, "other_spins_edge_below_the_valence_band_top_eV": 5.16, "other_spins_edge_above_the_conduction_band_bottom_eV": 0.19, "top_and_bottom_have_opposite_spins": false}, "ground_state": {"method": "r²SCAN+U", "program": "our DFT code", "energy_above_hull_meV_per_atom": 70, "magnetic_order": "ferromagnetic", "kind_of_order_is_decided_in_this_method": false}, "notes_on_the_results": {"notes": ["The highest energy at which Ba 5p holds most of the states is −13.17 eV, and the next band begins 5.90 eV above that.", "The rest of the states lies in shells that aren't named, such as most elements' outer s, or in no orbital, as between the atoms. At the conduction-band bottom it is so large that the named shells are a poor description. Most metals' empty p shells aren't projected on, so their neighbours' counts and shares take in part of that weight.", "The remaining notes are on the crystal's structure and ground state.", "The magnetic order is undecided, since the lowest states are too close to rank with confidence.", "The gap depends on the order: in r²SCAN+U and on the same k-points, another state, with opposed spins and no net moment, has a gap that is 0.10 eV wider."]}, "run_times": {"this_property": ["Our DFT code, r²SCAN+U single point with density of states, 2 runs (18 atoms, 75 k-points, 605-point k-mesh for the density of states, spin-polarised): 30 to 40 s each on 16 vCPUs (AMD EPYC).", "Of these, the runs added for the analysis of the shells (methods run: r²SCAN+U) used 8.0 vCPU-minutes.", "Of these, the runs added for the analysis of the band edges (methods run: r²SCAN+U) used 11 vCPU-minutes.", "A calculation may also rest on runs that weren't added for it."]}}